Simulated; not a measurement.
{"property": "XPS core-level shifts at a defect", "host": "SiGe, ordered as zinc blende (the real alloy is random)", "formula": "SiGe", "space_group": "F-43m", "defect": "Ru on a site of Si", "symbol": "Ru_Si(0)", "charge": 0, "series": ["Core-level shifts of the host's atoms around a guest on a site of Si in SiGe, ordered as zinc blende (the real alloy is random)"], "method": "Every value is calculated by DFT, and not measured, in the plane-wave PAW program VASP 6.6.1. The cell has 216 sites, on a lattice from r²SCAN in our DFT code, with one mean-value k-point, a cutoff of 410 eV, a finer grid for the density than usual and the PAW files Ge_GW, Ru_pv and Si_GW. The Ge that gets a hole has Ge_d_GW instead, whose d shell is in the valence, both with the hole and without, but not in the relaxation or the table of atoms. The start is the lowest state of this charge in an earlier search of many sites, shapes and spins, in r²SCAN and HSE06. Its relaxation is in the meta-GGA r²SCAN, as a closed shell. That state's bonds, charges and core levels are used to choose at most three atoms, within 5.5 Å of the defect. On that structure, r²SCAN, the screened hybrid HSE06 and the GGA PBEsol give each one's binding energy as the difference of two total energies (ΔSCF), without and with a whole core hole. Its electron leaves the cell, the valence electrons relax, and the atoms and the other core electrons are held. The hole has no spin, and there is no spin–orbit coupling. Such an energy holds a constant of the PAW file, so only its shift is given, from a reference in the same supercell. Our own code aligns each cell with the perfect one by its far atoms' core levels, and takes out the potential of a charged defect's images, as Kumagai and Oba's point charges (Phys. Rev. B 89, 195205) in the crystal's calculated static permittivity. Bader charges are from critic2, with the smooth valence density summed in the whole density's basins, so they can differ from all-electron ones. The warm-ups start from neutral atoms' density, which in a charged cell draws a harmless warning from VASP's mixer (BRMIX).", "definitions": "A positive shift is to a higher binding energy. It's that between two peaks of one sample, with one Fermi level, in the limit of few defects. A defect that moves the Fermi level also moves all the peaks together, which isn't counted. A charged defect's own potential is counted, with no screening by free carriers or by a nearby defect of the other sign. The initial-state part is from the Kohn–Sham core level in the ground state, and the screening part is the rest, which is negative where the electrons screen the hole better than at the reference. The final state is the one that an SCF with a closed shell reached, and there are no satellites, widths or intensities. Few atoms lie beside a dilute defect, so a shift doesn't show that its peak could be seen. A small v is a vacancy.", "lab_check": "This method missed its lab check, whose mark was a mean miss of 25%. On 36 shifts of a host's atom with one or two known bonds changed, r²SCAN's mean miss was 0.63 eV, or 56% of the measured shifts' mean size (59% in HSE06 and 52% in PBEsol). Of the 34 that were measured at 0.3 eV or more, it gave 33 the right sign and 1 almost no shift, but it gave the smaller shift of Si–H in silicon the wrong sign. All are lines of O, C, Si, Ge or As, so no metal's line was checked, and none was measured at a lone defect in a bulk crystal. They are of the same bond at a surface, at an interface or in a film, where its strain, screening and charge differ. Our shift was too large in 13 of the 14 where our defect was charged (mostly O–H), and too small in 15 of the 22 where it was neutral. On 6 shifts between two forms of a guest, mostly in heavily doped or implanted samples, r²SCAN's mean miss was 2.55 eV (89%), with every sign right. Most of that miss is from two shifts in SiO₂ between forms of opposite charge, which it made about 2.5 times too large.", "known_error": "In our tests in r²SCAN, a cell about twice as large moved 35 shifts at 16 charged defects by a mean 0.02 eV (1.5% of their mean size) and at most 0.08, and 12 shifts at 6 neutral ones by a mean 0.04 eV (6%) and at most 0.15, at a deep defect in silicon. A cutoff of 600 eV with harder PAW files for the light elements moved 20 shifts by a mean 0.01 eV (0.7%). Like atoms' core levels in the perfect cells differ by up to 0.04 eV, and mostly by under 0.01, so a shift of under 0.1 eV means little. Searching 47 defects again, with three times the random moves, found a state that was over 0.1 eV lower at 5 of their 154 stable charges (3%), all in oxides.", "notes": ["In the search for starts, the same atoms had a lower state as another defect, so this one is metastable.", "Ru's own line isn't given, as this defect is the reference for Ru's other forms in this crystal.", "With one k-point, atoms that should be alike beside a deep defect in silicon can differ in their places and shifts, and the most shifted of them is the one given. This host's narrow gap probably gives it the same error.", "In our tests on a few gas molecules, the frozen core of this PAW file for Si made Si 2p shifts about 10% larger than all-electron ΔSCF's in PySCF with bonds to F or Cl, and about 20% with bonds to O."], "lines": [{"line": "Ge 2p", "atom": "Ge2", "which": "the Ge whose bonds the defect changes most, or one of several such, which is on or near a site of its own, 2.4 Å from the nearest part of the defect", "neighbours_in_r²SCAN": "1 Ru at 2.37 Å and 3 Si at 2.41 Å", "Bader_charge_in_r²SCAN_e": -0.14, "against": "the line of Ge in the perfect crystal", "shift_eV": {"r²SCAN": -0.3, "HSE06": -0.28, "PBEsol": -0.28}, "agreement_between_methods": "The three methods agree on the sign. They span 0.02 eV, or 7% of their mean size.", "parts_in_r²SCAN_eV": {"initial_state": -0.23, "screening": -0.07}, "alignment_and_images_included_in_r²SCAN_eV": -0.01, "reference_sites_in_r²SCAN": [{"neighbours": "4 Si at 2.40 Å", "Bader_charge_e": -0.35}]}, {"line": "Si 2p", "atom": "Si16", "which": "of the Si at and around the defect, the one with the largest initial-state shift, which is on or near a site of its own, 3.9 Å from the nearest part of the defect", "neighbours_in_r²SCAN": "4 Ge at 2.40 to 2.41 Å", "Bader_charge_in_r²SCAN_e": 0.33, "against": "the line of Si in the perfect crystal", "shift_eV": {"r²SCAN": -0.09, "HSE06": -0.08, "PBEsol": -0.1}, "agreement_between_methods": "The three methods agree that it's within 0.1 eV of zero. They span 0.02 eV.", "parts_in_r²SCAN_eV": {"initial_state": -0.06, "screening": -0.03}, "alignment_and_images_included_in_r²SCAN_eV": -0.01, "reference_sites_in_r²SCAN": [{"neighbours": "4 Ge at 2.40 Å", "Bader_charge_e": 0.35}]}], "structure_in_r²SCAN": {"shape": "One Ru lies on a 4-fold site of Si, with 4 Ge at 2.37 to 2.38 Å.", "largest_force_eV_per_Å": 0.03, "triplet_above_the_closed_shell_at_this_structure_and_k_point_eV": 1.0, "nearest_and_most_shifted_atoms": {"columns": "atom, x, y and z (Å from the defect's middle), Bader charge (e), and initial-state shift (eV; Ge 2p and Si 2p) from its own site in the perfect crystal, or for one of the defect's own atoms from its reference. The initial-state shifts of Ge are rough here, with the d shell frozen, which has moved them by up to 0.6 eV, or more than their size", "rows": ["Ru1 0.000 0.000 0.000 -0.33 –", "Ge2 1.371 -1.370 1.372 -0.14 -0.26", "Ge3 -1.364 1.365 1.386 -0.14 -0.26", "Ge4 1.386 1.365 -1.364 -0.14 -0.26", "Ge5 -1.364 -1.386 -1.364 -0.14 -0.26", "Si6 -2.763 -0.004 -2.763 +0.33 -0.05", "Si7 0.005 2.764 -2.763 +0.33 -0.05", "Si8 -2.763 2.764 0.005 +0.33 -0.05", "Si9 0.019 -2.781 -2.762 +0.33 -0.04", "Si10 2.781 -0.018 -2.762 +0.33 -0.04", "Si11 -2.762 -2.781 0.019 +0.33 -0.04", "Si12 -2.762 -0.018 2.782 +0.33 -0.04", "Si13 2.782 2.763 0.019 +0.33 -0.04", "Si14 0.019 2.763 2.782 +0.33 -0.04", "Si15 2.778 -2.777 0.005 +0.33 -0.06", "Si16 0.005 -2.777 2.778 +0.33 -0.06", "Si17 2.778 -0.004 2.779 +0.33 -0.06"]}, "primitive_cell_Å": ["2.7734 -2.7734 0.0000", "-2.7734 0.0000 -2.7734", "2.7734 2.7734 0.0000"], "supercell_matrix": [[3, 6, 3], [3, 0, 3], [3, 0, -3]], "nearest_image_Å": 16.6}, "run_times": ["r²SCAN relaxation in VASP, with core levels and a triplet's single point (216 atoms): 1,089 s on 16 vCPUs (AMD EPYC).", "r²SCAN relaxation of the perfect cell in VASP, with core levels (216 atoms): 697 s on 16 vCPUs (AMD EPYC).", "r²SCAN single point in VASP, and its Bader charges in critic2, 2 runs (216 atoms): 859 to 860 s each on 16 vCPUs (AMD EPYC, Intel Xeon).", "r²SCAN single points without a core hole and with each, in VASP, from a semilocal warm-up, 4 runs (216 atoms): 868 to 1,349 s each on 16 vCPUs (Intel Xeon).", "HSE06 single point without a core hole, in VASP, from a semilocal warm-up, 4 runs (216 atoms): 1,413 to 1,866 s each on 16 vCPUs (AMD EPYC, Intel Xeon).", "HSE06 single point with a core hole, in VASP, from a semilocal warm-up, 4 runs (216 atoms): 1,538 to 2,469 s each on 16 vCPUs (AMD EPYC).", "PBEsol single points without a core hole and with each, in VASP, from a semilocal warm-up, 4 runs (216 atoms): 280 to 745 s each on 16 vCPUs (AMD EPYC, Intel Xeon).", "PBEsol single point without a core hole, in VASP, from a semilocal warm-up (216 atoms): 227 s on 16 vCPUs (Intel Xeon)."]}